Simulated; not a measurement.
{"material": "amorphous As₅Se₉₅", "nominal_atomic_percent": {"As": 5.0, "Se": 95.0}, "how_its_cells_were_made": "A learned potential (a NEP) cooled 6 melts of about 99 atoms (starting temperature 1200 K) at 0.7 K/ps, under 0.3 GPa, and another, PET-MAD, annealed them. VASP, in r²SCAN+rVV10 without spin, then relaxed each glass's atoms and volume at 0 K. The melts were cooled under a load, which was chosen to bring six trial glasses near their measured densities. So fast a quench leaves more disorder than a real glass has, and the composition may really crystallise or unmix.", "cell": "Number 2 of 6. One cell's values scatter about the glass's.", "atoms_in_the_cell": {"As": 6, "Se": 95}, "structure": {"method": "A learned potential's quench, last relaxed in r²SCAN+rVV10 by our DFT code.", "cubic_cell_side_angstrom": 14.509, "positions_angstrom": {"As": [[2.88, 7.32, 8.96], [6.97, 8.5, 6.83], [10.61, 11.96, 14.33], [8.61, 1.46, 8.12], [10.81, 0.71, 0.58], [12.59, 4.95, 14.44]], "Se": [[9.29, 8.01, 1.07], [1.48, 1.46, 10.76], [10.29, 7.26, 8.76], [1.74, 1.52, 4.68], [6.06, 13.87, 13.51], [8.28, 8.03, 12.1], [4.42, 0.5, 2.79], [1.3, 13.87, 11.86], [10.23, 8.26, 13.44], [4.19, 4.14, 5.83], [7.94, 0.57, 3.79], [0.45, 14.44, 7.38], [9.36, 10.75, 9.14], [11.65, 5.27, 11.5], [13.45, 10.53, 4.78], [12.74, 6.86, 5.88], [10.63, 11.63, 10.92], [2.18, 9.24, 13.24], [11.99, 13.88, 13.5], [1.94, 12.64, 7.78], [14.32, 2.78, 5.08], [2.04, 4.52, 6.72], [11.46, 7.78, 4.11], [7.77, 2.59, 14.2], [5.81, 0.99, 4.63], [9.61, 13.27, 1.54], [3.2, 4.07, 13.13], [13.66, 10.15, 14.08], [4.41, 1.19, 8.2], [5.04, 5.5, 12.87], [6.92, 11.59, 4.93], [3.63, 13.15, 6.26], [9.81, 3.56, 4.79], [4.01, 2.54, 1.75], [7.75, 9.41, 4.73], [12.55, 12.5, 9.84], [11.5, 2.09, 10.39], [1.64, 4.45, 9.93], [5.71, 1.68, 13.4], [3.82, 1.52, 10.45], [4.24, 9.21, 12.21], [14.27, 9.4, 8.74], [9.41, 1.22, 13.19], [3.81, 7.08, 1.14], [0.76, 0.18, 1.01], [1.39, 5.26, 12.19], [13.96, 4.75, 9.04], [13.28, 7.87, 13.97], [13.04, 2.67, 8.6], [8.41, 10.21, 1.39], [5.15, 11.74, 3.37], [9.62, 4.82, 12.61], [12.95, 2.65, 13.8], [7.48, 10.23, 12.29], [13.34, 12.81, 4.31], [13.29, 5.13, 2.29], [5.28, 12.43, 10.07], [7.65, 2.33, 10.16], [10.56, 0.36, 9.17], [5.38, 3.31, 7.67], [4.67, 8.78, 6.22], [12.67, 1.73, 3.71], [7.41, 13.88, 7.81], [1.78, 8.39, 3.85], [10.25, 4.95, 0.47], [1.76, 6.84, 6.85], [0.26, 2.45, 1.05], [2.83, 10.51, 0.71], [3.75, 11.53, 11.49], [11.28, 5.71, 7.29], [11.76, 7.46, 10.6], [9.22, 12.37, 7.46], [11.06, 1.68, 5.43], [6.25, 4.92, 3.05], [8.79, 4.34, 9.77], [14.47, 11.27, 10.22], [0.88, 7.97, 10.2], [1.17, 10.03, 2.3], [2.41, 14.3, 13.89], [7.04, 13.44, 11.47], [8.05, 6.2, 3.9], [4.47, 6.47, 3.33], [5.2, 4.78, 10.53], [6.89, 5.97, 9.57], [1.87, 5.85, 0.86], [7.65, 6.23, 6.22], [0.07, 7.14, 1.98], [6.53, 10.19, 14.47], [11.11, 9.96, 4.86], [12.97, 13.58, 6.51], [2.14, 3.29, 3.11], [3.12, 11.56, 4.54], [8.73, 2.56, 2.88], [3.71, 9.49, 8.22], [12.26, 10.98, 1.28]]}}, "density": {"method": "The volume that VASP's r²SCAN+rVV10 gave after the learned potential's quench.", "known_error": "It was about 4% under the measured density in 32 chalcogenide glasses and films.", "g_per_cm3": 4.32}, "thermal_conductivity": {"method": "Calculated by the harmonic theory of Allen and Feldman, in r²SCAN+rVV10 without spin, by our plane-wave PAW DFT code. That relaxed the cell's atoms again at its volume, to 0.003 eV/Å, and found its force constants by perturbation theory, at 300 eV and Γ. They were interpolated to 4×4×4 wavevectors, with the long-ranged forces of the Born charges. A mode's diffusivity sums its couplings to the others by the heat flux, and we gave that sum's delta function a Gaussian's standard deviation of 0.34 meV, which is four spacings of the lower half of the modes. The modes have Bose–Einstein statistics, and the structure is frozen at every temperature. Anharmonicity, the long free paths of sound waves, any electrons' heat and a film's interfaces are left out.", "known_error": "It usually reads low, and it failed its check on changes. For about 35 chalcogenide glasses and films at room temperature, it gave a median of about 0.75 of the measured value, and 0.6 to 1.15 for eight in ten. Most bulk selenides read about 0.7, as did Ge₂Sb₂Te₅, the best-measured film, while one laboratory's films and two Te-rich glasses mostly read high. It followed the changes among bulk Ge–Ga–Se glasses, but among like tellurides it did worse than assuming none. Other temperatures are unchecked, and many such glasses soften or crystallise below 600 K.", "at_300_k_w_per_m_k": 0.135, "along_x_y_and_z_at_300_k_w_per_m_k": [0.159, 0.137, 0.109], "by_temperature_w_per_m_k": {"100 K": 0.125, "150 K": 0.131, "200 K": 0.133, "250 K": 0.134, "300 K": 0.135, "400 K": 0.136, "500 K": 0.136, "600 K": 0.136}}, "dielectric_response": {"method": "Perturbation theory in r²SCAN+rVV10 by our DFT code, on one shifted k-point, with the ions' part from the harmonic modes at Γ. One soft mode can dominate that part in a cell.", "known_error": "These weren't checked against measurements, and defect levels in a quenched cell's gap can inflate them. In 99 chalcogenide cells the electronic constant was a median 6% above that of a method in VASP, and the static one 9%. In this cell, the program warned that the k-points may be too few for this response.", "electronic_dielectric_constant": 8.14, "static_dielectric_constant": 10.7, "mean_born_charges_e": {"As": 1.69, "Se": -0.11}}, "run_times": ["r²SCAN+rVV10 relaxation, perturbation theory with a field and Allen–Feldman sums in our DFT code (101 atoms): 1,373 s on 16 vCPUs (AMD EPYC)."]}